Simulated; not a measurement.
{"formula": "Li13Si4", "space_group": "Pbam", "property": "electric field gradients and quadrupole couplings", "method": {"name": "r²SCAN", "program": "dft", "known_error": "In our tests on 74 crystals, 83 quadrupole couplings of various elements lay typically 10% from the measured ones, and within 25% four times in five, though small ones can be far off."}, "notes": ["The gradients are for atoms at rest. Vzz is the tensor's principal value of largest size. A coupling is the size of eQVzz/h, for the isotope's tabulated quadrupole moment Q (Stone, IAEA, INDC(NDS)-0833, 2021). A site's number counts its element's sites in the structure's order."], "caution": "Some of these results are doubtful; see the notes after them.", "values": {"sites": {"Li1": {"Vzz_1e21_V_per_m2": -0.33, "asymmetry": 0.07, "Vzz_axis": "towards a neighbouring Si", "isotope": "7Li", "quadrupole_coupling_size_MHz": 0.32, "highest_NQR_line_MHz": 0.16}, "Li2": {"Vzz_1e21_V_per_m2": -0.2, "asymmetry": 0.18, "Vzz_axis": "at 46° to its shortest bond (to Li)", "isotope": "7Li", "quadrupole_coupling_size_MHz": 0.195, "highest_NQR_line_MHz": 0.098}, "Li3": {"Vzz_1e21_V_per_m2": 0.07, "asymmetry": 0.11, "Vzz_axis": "at 48° to its shortest bond (to Li)", "isotope": "7Li", "quadrupole_coupling_size_MHz": 0.067, "highest_NQR_line_MHz": 0.034}, "Li4": {"Vzz_1e21_V_per_m2": 0.09, "asymmetry": 0.96, "Vzz_axis": "along c", "isotope": "7Li", "quadrupole_coupling_size_MHz": 0.089, "highest_NQR_line_MHz": 0.051}, "Li5": {"Vzz_1e21_V_per_m2": 0.23, "asymmetry": 0.43, "Vzz_axis": "at 85° to its shortest bond (to Si)", "isotope": "7Li", "quadrupole_coupling_size_MHz": 0.222, "highest_NQR_line_MHz": 0.114}, "Li6": {"Vzz_1e21_V_per_m2": 0.26, "asymmetry": 0.06, "Vzz_axis": "at 60° to its shortest bond (to Li)", "isotope": "7Li", "quadrupole_coupling_size_MHz": 0.248, "highest_NQR_line_MHz": 0.124}, "Li7": {"Vzz_1e21_V_per_m2": 0.11, "asymmetry": 0.13, "Vzz_axis": "at 77° to its shortest bond (to Li)", "isotope": "7Li", "quadrupole_coupling_size_MHz": 0.102, "highest_NQR_line_MHz": 0.051}, "Si1": {"Vzz_1e21_V_per_m2": 0.74, "asymmetry": 0.47}, "Si2": {"Vzz_1e21_V_per_m2": -1.27, "asymmetry": 0.94}}}, "structure": {"cell": {"a": 7.918, "b": 15.099, "c": 4.436}, "sites": [["Li", "2a", 0, 0, 0], ["Li", "4g", 0.0963, 0.3041, 0], ["Li", "4g", 0.1506, 0.4726, 0], ["Li", "4g", 0.2291, 0.6517, 0], ["Li", "4h", 0.0924, 0.7446, 0.5], ["Li", "4h", 0.0943, 0.1069, 0.5], ["Li", "4h", 0.2418, 0.905, 0.5], ["Si", "4g", 0.0835, 0.8403, 0], ["Si", "4h", 0.0737, 0.5682, 0.5]], "relaxed_in": "r²SCAN", "starting_structure": "a measured one from the Crystallography Open Database"}, "ground_state": {"method": "r²SCAN", "program": "dft", "energy_above_hull_meV_per_atom": 0, "magnetic_order": "none"}, "notes_on_the_results": {"notes": ["At Si1 and Si2, a coarser mesh of k-points may change the gradient by up to a quarter, or by 0.04 × 10²¹ V/m² where it is small.", "Where the asymmetry is near 1, Vzz's sign and axis say little."]}, "run_times": {"this_property": ["r²SCAN single point with electric field gradients, 2 runs (34 atoms): 8 s (96 k-points) and 12 s (210 k-points) on 16 vCPUs (AMD EPYC)."]}}